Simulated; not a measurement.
{"material": "amorphous SiO₂/largely crystalline HfO₂ with an oxide layer of 75% Sn and 25% Ge", "family": "dipole layers between amorphous silica and largely crystalline hafnia", "design": {"dopant": "Sn", "codopant": "Ge", "share": 25}, "added_cations_1e14_per_cm2": {"Ge": 1.81, "Sn": 5.44}, "method": "Learned potentials made this structure. NEP89 quenched the two films, and PET-MAD relaxed them, and then, with every mass set to 25 u, melted the middle of the stack at 5000 K, held it at 3200 K for 4.5 ps, cooled it to 1400 K in 9 ps and then to 100 K, and relaxed it. r²SCAN at 500 eV (PAW, Γ point, dipole correction) then relaxed it for up to 12 steps, towards 0.12 eV/Å. Atoms tagged 0 stayed where the potentials put them, and those tagged 2 moved as one body. The undoped stacks' and crystalline oxides' values were calculated beforehand in the DFT code, with the same PAW files. A threshold shift is the vacuum step of a blank, which is the same stack with a layer of HfO₂, less this stack's.", "check_against_measurements": "This method missed its check: for six elements, differences between mean shifts were 0.32 V off, where 0.25 was allowed and predicting no change gives 0.44. That supports a large change's direction, and not its size. The other quantities are unchecked. No measured shift was compared for Ge. No measured shift was compared for Sn.", "limits": "There is no silicon channel, gate metal or fixed charge, and the layer was put at the interface by hand. The potentials have no explicit long-range electrostatics. PET-MAD's energies favour large dipoles more than r²SCAN's do, so it probably exaggerates differences between layers. The slab's free faces can set its gap. The melt's height is fixed by an assumed volume for each oxide, which the added thickness mostly repeats.", "note": "This is one small glass. Its step scatters from glass to glass by 0.6 to 1.2 V, depending on the layer, so only the mean of many is a prediction. A state's shares are as the DFT code divides it among the atoms, and another division would give other shares.", "zero_of_the_shifts": "The blank only adds HfO₂ to HfO₂, which should shift nothing, yet its vacuum step lies 0.26 ± 0.05 V from that of the stack with no layer, for an unknown cause. So the zero of these shifts is unsure by about that much, and those from the blank were mostly more negative than the measured ones.", "threshold_shift_of_all_cells_V": {"mean": 0.03, "standard_error": 0.074, "cells": 123, "mean_from_the_stack_with_no_layer": 0.295}, "r2SCAN": {"vacuum_step_hafnia_less_silica_eV": -0.94, "slab_gap_eV": 2.332, "highest_filled_state_shares": {"O": 0.94, "Si": 0.0, "Hf": 0.06, "Sn": 0.0, "Ge": 0.0}, "lowest_empty_state_shares": {"O": 0.59, "Si": 0.04, "Hf": 0.02, "Sn": 0.33, "Ge": 0.03}, "threshold_shift_V": -0.901, "largest_force_left_eV_per_angstrom": 0.094, "dopants": {"Ge": {"effective_coordination_number": 3.86, "oxygen_bond_angstrom": 1.771, "share_of_its_oxygens_on_Si": 0.25, "share_of_its_oxygens_on_Hf": 0.38}, "Sn": {"effective_coordination_number": 4.95, "oxygen_bond_angstrom": 2.033, "share_of_its_oxygens_on_Si": 0.54, "share_of_its_oxygens_on_Hf": 0.38}}, "Si_O_Si_bridges": 36, "oxygens_on_one_Si": 24, "O_O_bonds": 0}, "structure_from_the_learned_potentials": {"cell_angstrom": [10.5, 10.5, 30.0], "elements": "O Si O Si O O Si Si O Si O Si O O O O Si O O O O Si Si O O O Si O O O O O Si O O O O Si O O O O Si O O Si Si Si O O O Si O O Si O O O O O O Si Si O O O O O Si Si Si Si O Hf O O Hf O O O Hf Hf O O O Hf O Hf O Hf O O Hf O O O O Hf O O O O O Hf Hf O O Hf Hf O O Hf Hf O Hf O O Hf O O O O O O O O Hf O Hf O Hf O O O O O O Hf O O O Hf Hf Hf O O O O Sn O O O O Ge Sn O O O Ge O O Sn O Sn O O Sn Sn", "tags": "001110000111110001010111100110010101011101101011111100110110000000000011112222222112121111212222121111112121222222222121111222211122121211112111111111111111111111111111", "positions_angstrom": [[10.264, 2.8, 5.741], [2.263, 7.018, 7.286], [9.754, 8.519, 10.424], [0.691, 9.289, 19.65], [2.579, 8.305, 11.196], [3.798, 2.827, 8.53], [10.419, 5.594, 7.781], [8.931, 3.667, 6.25], [3.517, 6.931, 6.282], [3.535, 9.36, 11.931], [5.554, 1.702, 10.173], [4.201, 2.582, 10.112], [8.614, 5.871, 11.879], [2.888, 1.914, 10.785], [2.628, 7.058, 8.866], [5.298, 7.05, 8.106], [6.586, 6.3, 8.699], [3.691, 7.969, 17.416], [7.691, 7.498, 8.764], [7.095, 7.899, 12.332], [1.378, 5.684, 7.102], [9.614, 1.848, 11.497], [5.2, 7.353, 17.529], [8.974, 2.576, 10.202], [10.332, 0.534, 10.828], [4.754, 1.205, 6.589], [3.985, 2.627, 6.926], [7.274, 10.171, 10.654], [0.338, 2.74, 12.075], [5.816, 10.239, 8.56], [1.142, 0.468, 6.371], [6.146, 10.11, 15.859], [9.658, 3.0, 8.811], [4.545, 9.933, 10.832], [2.437, 2.69, 6.378], [0.692, 6.549, 13.912], [10.167, 6.987, 8.558], [7.054, 6.365, 11.794], [4.628, 3.803, 11.067], [3.757, 3.842, 16.388], [7.506, 3.908, 5.464], [1.051, 6.244, 10.921], [5.83, 0.119, 10.113], [3.308, 9.922, 7.681], [8.563, 1.266, 12.576], [5.055, 7.336, 6.519], [10.229, 9.972, 9.664], [9.098, 8.095, 8.948], [6.512, 5.977, 10.275], [5.839, 2.08, 15.248], [9.128, 9.661, 8.462], [4.463, 4.997, 12.134], [1.452, 8.335, 6.778], [1.031, 9.946, 8.778], [2.481, 6.863, 10.488], [1.398, 3.326, 14.834], [5.306, 8.948, 6.296], [3.677, 6.079, 11.227], [2.231, 10.274, 12.495], [5.923, 6.235, 5.654], [10.247, 4.506, 8.963], [1.723, 9.815, 7.356], [6.281, 4.722, 6.225], [6.855, 5.044, 7.714], [4.933, 3.802, 6.297], [8.547, 2.899, 7.633], [9.44, 5.187, 6.56], [0.447, 2.175, 8.226], [0.943, 2.064, 6.657], [4.836, 10.209, 7.254], [0.19, 2.248, 15.055], [9.331, 1.766, 17.592], [2.272, 5.364, 18.702], [2.588, 6.469, 20.414], [0.612, 6.434, 24.473], [0.607, 8.876, 24.534], [9.361, 2.488, 24.112], [2.358, 6.483, 22.514], [4.107, 6.433, 24.471], [2.359, 1.236, 22.53], [2.358, 7.729, 24.103], [3.887, 4.14, 18.407], [2.686, 9.844, 15.113], [9.358, 9.208, 22.721], [9.236, 0.719, 18.844], [5.86, 2.488, 24.112], [5.412, 2.739, 18.701], [7.642, 1.405, 14.637], [8.418, 9.06, 17.397], [4.678, 0.176, 14.571], [5.855, 6.487, 22.514], [8.746, 7.05, 15.147], [0.611, 5.071, 22.996], [2.358, 3.954, 22.715], [7.609, 8.876, 24.536], [0.609, 3.633, 24.531], [7.529, 2.79, 20.578], [9.358, 7.732, 24.105], [9.698, 8.684, 19.713], [0.578, 2.574, 20.725], [0.094, 1.586, 16.556], [9.254, 6.023, 18.675], [4.176, 5.055, 20.714], [9.096, 6.702, 20.484], [4.109, 10.323, 23.012], [0.743, 10.394, 20.863], [9.361, 6.484, 22.517], [0.255, 4.864, 18.492], [7.61, 10.324, 23.015], [5.86, 3.959, 22.717], [7.61, 1.191, 24.489], [2.359, 2.486, 24.112], [0.609, 10.323, 23.013], [9.362, 3.954, 22.713], [7.612, 5.07, 22.994], [0.612, 1.189, 24.489], [4.107, 8.874, 24.533], [9.226, 1.876, 20.549], [4.11, 1.188, 24.488], [0.683, 8.447, 15.889], [6.299, 0.311, 18.792], [9.624, 3.147, 18.411], [2.693, 2.668, 18.964], [5.86, 9.212, 22.725], [7.612, 3.633, 24.527], [5.859, 1.24, 22.53], [5.858, 7.73, 24.103], [1.511, 10.294, 18.554], [7.737, 9.383, 19.197], [7.659, 0.213, 20.91], [4.108, 5.07, 22.996], [2.358, 9.209, 22.722], [4.161, 7.661, 20.649], [9.36, 1.235, 22.531], [7.471, 7.95, 20.64], [7.607, 6.436, 24.467], [3.974, 0.622, 16.812], [2.182, 1.421, 20.353], [0.505, 5.584, 20.695], [0.401, 5.564, 16.618], [4.108, 3.631, 24.528], [5.766, 1.412, 17.206], [6.002, 1.512, 20.414], [5.814, 6.668, 20.336], [6.104, 8.093, 18.666], [1.626, 8.021, 19.676], [4.081, 0.734, 20.781], [3.583, 4.572, 13.463], [7.533, 8.504, 15.794], [6.271, 0.447, 13.302], [5.098, 5.901, 18.331], [7.916, 1.623, 16.771], [10.07, 8.845, 12.859], [10.437, 6.808, 15.51], [7.773, 9.752, 12.509], [8.358, 9.92, 14.496], [3.46, 1.923, 13.934], [9.207, 2.721, 14.688], [3.183, 3.505, 14.804], [5.91, 5.553, 12.647], [4.346, 9.121, 13.287], [1.983, 1.753, 12.506], [0.654, 0.978, 14.083], [10.236, 6.925, 12.201], [7.555, 5.457, 20.901], [5.96, 7.319, 16.112], [2.674, 9.588, 17.082], [0.968, 9.466, 14.142]]}, "structure_after_r2SCAN": {"cell_angstrom": [10.5, 10.5, 30.0], "elements": "O Si O Si O O Si Si O Si O Si O O O O Si O O O O Si Si O O O Si O O O O O Si O O O O Si O O O O Si O O Si Si Si O O O Si O O Si O O O O O O Si Si O O O O O Si Si Si Si O Hf O O Hf O O O Hf Hf O O O Hf O Hf O Hf O O Hf O O O O Hf O O O O O Hf Hf O O Hf Hf O O Hf Hf O Hf O O Hf O O O O O O O O Hf O Hf O Hf O O O O O O Hf O O O Hf Hf Hf O O O O Sn O O O O Ge Sn O O O Ge O O Sn O Sn O O Sn Sn", "tags": "001110000111110001010111100110010101011101101011111100110110000000000011112222222112121111212222121111112121222222222121111222211122121211112111111111111111111111111111", "positions_angstrom": [[10.264, 2.8, 5.741], [2.263, 7.018, 7.286], [9.767, 8.532, 10.374], [0.5, 9.653, 19.485], [2.468, 8.355, 11.151], [3.798, 2.827, 8.53], [10.419, 5.594, 7.781], [8.931, 3.667, 6.25], [3.517, 6.931, 6.282], [3.437, 9.412, 11.872], [5.51, 1.712, 10.206], [4.17, 2.607, 10.116], [8.625, 6.007, 11.929], [2.838, 1.968, 10.765], [2.628, 7.058, 8.866], [5.298, 7.05, 8.106], [6.586, 6.3, 8.699], [3.541, 8.227, 17.223], [7.691, 7.498, 8.764], [6.999, 7.966, 12.299], [1.378, 5.684, 7.102], [9.533, 1.899, 11.452], [5.046, 7.631, 17.354], [8.893, 2.618, 10.161], [10.255, 0.591, 10.761], [4.754, 1.205, 6.589], [3.985, 2.627, 6.926], [7.235, 10.179, 10.633], [0.267, 2.798, 11.986], [5.816, 10.239, 8.56], [1.142, 0.468, 6.371], [5.974, 10.298, 15.811], [9.658, 3.0, 8.811], [4.465, 9.939, 10.761], [2.437, 2.69, 6.378], [0.732, 7.266, 13.938], [10.167, 6.987, 8.558], [7.035, 6.425, 11.801], [4.585, 3.861, 11.033], [3.684, 3.978, 16.284], [7.506, 3.908, 5.464], [1.024, 6.278, 10.995], [5.786, 0.13, 10.112], [3.308, 9.922, 7.681], [8.464, 1.344, 12.505], [5.055, 7.336, 6.519], [10.21, 9.999, 9.631], [9.095, 8.106, 8.902], [6.539, 5.98, 10.276], [5.66, 2.238, 15.056], [9.123, 9.668, 8.424], [4.444, 5.057, 12.099], [1.452, 8.335, 6.778], [1.031, 9.946, 8.778], [2.444, 6.893, 10.489], [1.304, 3.435, 14.724], [5.306, 8.948, 6.296], [3.692, 6.17, 11.198], [2.115, 10.324, 12.4], [5.923, 6.235, 5.654], [10.247, 4.506, 8.963], [1.723, 9.815, 7.356], [6.281, 4.722, 6.225], [6.855, 5.044, 7.714], [4.933, 3.802, 6.297], [8.547, 2.899, 7.633], [9.44, 5.187, 6.56], [0.447, 2.175, 8.226], [0.943, 2.064, 6.657], [4.836, 10.209, 7.254], [0.07, 2.372, 14.929], [9.147, 2.019, 17.429], [2.138, 5.726, 18.554], [2.422, 6.85, 20.248], [0.418, 6.799, 24.299], [0.413, 9.241, 24.361], [9.167, 2.853, 23.938], [2.163, 6.848, 22.34], [3.913, 6.798, 24.297], [2.164, 1.601, 22.356], [2.164, 8.094, 23.929], [3.727, 4.467, 18.286], [2.576, 9.939, 14.983], [9.164, 9.573, 22.547], [9.04, 0.994, 18.697], [5.666, 2.853, 23.938], [5.185, 3.022, 18.567], [7.495, 1.595, 14.515], [8.338, 9.294, 17.309], [4.554, 0.264, 14.468], [5.661, 6.852, 22.34], [8.725, 7.302, 15.136], [0.417, 5.436, 22.822], [2.164, 4.319, 22.541], [7.415, 9.241, 24.362], [0.415, 3.998, 24.357], [7.34, 3.117, 20.382], [9.164, 8.097, 23.931], [9.534, 8.997, 19.6], [0.369, 2.958, 20.497], [-0.078, 1.754, 16.436], [9.181, 6.273, 18.521], [3.993, 5.402, 20.543], [8.936, 7.024, 20.299], [3.915, 10.688, 22.838], [0.531, 10.764, 20.695], [9.167, 6.849, 22.344], [0.159, 5.066, 18.46], [7.416, 10.689, 22.841], [5.666, 4.324, 22.543], [7.416, 1.556, 24.315], [2.165, 2.851, 23.939], [0.415, 10.688, 22.839], [9.168, 4.319, 22.539], [7.418, 5.435, 22.82], [0.418, 1.554, 24.315], [3.913, 9.239, 24.359], [9.028, 2.203, 20.377], [3.916, 1.553, 24.314], [0.559, 8.794, 16.043], [6.114, 0.628, 18.623], [9.442, 3.415, 18.204], [2.422, 3.075, 18.795], [5.666, 9.577, 22.551], [7.418, 3.998, 24.353], [5.665, 1.605, 22.356], [5.664, 8.095, 23.929], [1.326, 10.667, 18.406], [7.552, 9.713, 19.046], [7.467, 0.551, 20.744], [3.914, 5.435, 22.822], [2.164, 9.574, 22.548], [4.003, 8.014, 20.466], [9.166, 1.6, 22.358], [7.299, 8.281, 20.469], [7.413, 6.801, 24.293], [3.757, 0.835, 16.694], [1.979, 1.77, 20.165], [0.35, 5.913, 20.544], [0.378, 5.769, 16.52], [3.914, 3.996, 24.355], [5.518, 1.697, 17.045], [5.814, 1.837, 20.24], [5.655, 7.006, 20.166], [5.941, 8.411, 18.466], [1.477, 8.408, 19.472], [3.874, 1.104, 20.584], [3.518, 4.673, 13.398], [7.411, 8.717, 15.75], [6.163, 0.5, 13.213], [4.957, 6.194, 18.174], [7.73, 1.875, 16.614], [9.828, 9.081, 12.76], [10.386, 7.137, 15.62], [7.718, 9.821, 12.502], [8.233, 10.113, 14.488], [3.349, 2.018, 13.844], [9.11, 2.872, 14.52], [3.09, 3.597, 14.717], [5.904, 5.566, 12.629], [4.245, 9.168, 13.221], [1.884, 1.796, 12.45], [0.55, 1.062, 14.009], [10.194, 7.166, 12.139], [7.375, 5.802, 20.712], [5.852, 7.513, 15.959], [2.429, 9.801, 16.961], [0.843, 9.518, 14.074]]}, "run_times": ["melt and quench of 2 cells with the learned potential PET-MAD, 64 runs (168 atoms): 3,478 to 8,667 s each on 4 vCPUs (AMD EPYC).", "r²SCAN relaxation, 128 runs (168 atoms): 98 to 833 s each on 16 vCPUs (AMD EPYC, Intel Xeon).", "HSE06 single point, 4 runs (168 atoms): 520 to 907 s each on 16 vCPUs (AMD EPYC, Intel Xeon)."]}